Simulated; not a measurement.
{"formula": "(NH4)2PdBr6", "space_group": "Fm-3m", "property": "spin–orbit splittings at the band edges", "method": {"name": "r²SCAN with spin–orbit coupling", "program": "dft", "known_error": "In our tests on 11 semiconductors with no atom heavier than tellurium, r²SCAN's split-off energies were typically 5% under the measured ones (in Carrier and Wei, arXiv:cond-mat/0403409), while its gaps are usually too narrow, and its spin splittings have had only one test against measurement (Sakano et al., arXiv:1205.3005)."}, "notes": ["The bands, and so the gap, were made self-consistent with spin–orbit coupling, with no atom moved.", "The crystal has an inversion, which with time reversal keeps every level twofold, so no band's spins are split."], "caution": "The crystal's structure or ground state is in some doubt; see the notes after the results.", "structure": {"cell": {"a": 10.231}, "sites": [["N", "8c", 0.25, 0.25, 0.25], ["H", "32f", 0.3079, 0.3079, 0.3079], ["Pd", "4a", 0, 0, 0], ["Br", "24e", 0.2426, 0, 0]], "relaxed_in": "r²SCAN+rVV10", "starting_structure": "a calculated one, made by putting other elements into a structure from the Materials Project or the Crystallography Open Database and relaxing it with the learned potential PET-OMat"}, "values": {"r²SCAN_gap_without_the_coupling_eV": 0.49, "r²SCAN_gap_with_the_coupling_eV": 0.42, "valence_top_at": "Γ", "conduction_bottom_at": "X", "valence_split_off_energy_eV": 0.28, "valence_spin_splitting_meV": 0, "valence_spin_splitting_coefficient_α_eV_Å": 0, "conduction_spin_splitting_meV": 0, "conduction_spin_splitting_coefficient_α_eV_Å": 0}, "ground_state": {"method": "r²SCAN+rVV10", "program": "dft", "energy_above_hull_meV_per_atom": 8, "magnetic_order": "none"}, "notes_on_the_results": {"notes": ["Without the coupling, the valence edge at Γ is a threefold level. With it, the edge there is fourfold, counting spins, and a twofold level lies 283 meV lower, which is the split-off energy.", "Without the coupling, the conduction edge isn't a threefold level that lies clear of the other bands, so it gets no split-off energy.", "The remaining notes are on the crystal's structure and ground state.", "The crystal lies 8 meV per atom above another structure of this formula, one built by analogy with a form of N₂H₈PdCl₆, in space group P2_1/c.", "In r²SCAN+rVV10, a gap as narrow as this crystal's is often half the real one, or less."]}, "run_times": {"this_property": ["r²SCAN single point, 2 runs (17 atoms): 8 s (4×4×4 k-mesh) and 9 s (5×5×5 k-mesh) on 4 vCPUs (Intel Xeon).", "r²SCAN single point with band energies, 2 runs (17 atoms, 5×5×5 k-mesh): 9 s (bands at 6 k-points) and 14 s (bands at 33 k-points) on 4 vCPUs (Intel Xeon).", "r²SCAN+SOC single point with band energies (17 atoms, 4×4×4 k-mesh, with a search for the band edges over many further k-points): 8 s on 16 vCPUs (Intel Xeon).", "Together these used 4.8 vCPU-minutes."]}}